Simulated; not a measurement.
{"title": "On β-ZrF₄(-111), one Zr atom takes 3 Cl in exchange for the surface's halide", "sort": "ligand exchange", "process": "A model of a step in thermal atomic layer etching. Materials and reagents are varied systematically, so this pair needn't be a known or workable etch.", "surface": "β-ZrF₄(-111). The reacting atom is one of the top Zr atoms, chosen for its low coordination. It starts with 6 F as neighbours, of which 1 F is terminal.", "notation": "Each energy is that of its equation's right side less the left, so it's negative where energy is released. What isn't in square brackets is a gas.", "series": [{"series": "On fluorides and fluorinated surfaces, a metal atom takes 3 Cl in exchange for the surface's halide", "what_changes": "the surface", "here": "β-ZrF₄(-111)"}, {"series": "On surfaces of ZrF₄, a metal atom takes 3 Cl in exchange for the surface's halide", "what_changes": "the face or the site", "here": "β-ZrF₄(-111)"}, {"series": "On β-ZrF₄(-111), one Zr atom takes 3 of an anionic ligand in exchange for the surface's halide", "what_changes": "the ligand", "here": "Cl"}, {"series": "On β-ZrF₄(-111), one Zr atom takes one Cl after another", "what_changes": "their number", "here": 3}], "method": {"slab": "The slab was cut from the crystal, at r²SCAN+rVV10's lattice, as a stoichiometric and nonpolar one whose ending the learned potential PET-MAD chose. Both its sides were relaxed in r²SCAN+rVV10 before its lowest atoms were held. For this record DFT relaxed all but the 40 held atoms of the slab's 135 (Zr₂₇F₁₀₈), in a periodic cell of 12.59 by 15.35 Å at 112° (1.80 nm²) that is 30 Å high.", "dft": "Plane-wave PAW DFT in our DFT code, with a cutoff of 570 eV (around which the plane waves fade out), the Γ point alone, Gaussian smearing of 0.02 eV and a dipole correction. Each gas is one molecule in a box, at the same cutoff. Structures were converged on r²SCAN+rVV10's own forces, to 0.03 eV/Å unless a doubt says otherwise, by our optimiser, in which a learned potential only chooses the next point. Each energy is then a single point with a search for lower electronic states, magnetic ones included. The values in HSE06-D3(BJ), rev-vdW-DF2, RPBE and ωB97M-V are such single points on r²SCAN+rVV10's structures, and not those methods' own minima or saddles. RPBE has no dispersion term, so can put a state that dispersion binds, as it does a large adsorbed molecule, far too high.", "search": "Each changed surface was searched with the potential PET-MAD-S 1.6, learned from r²SCAN without spin, with D3(BJ) added, in 432 to 480 relaxations from random starts, short hot dynamics, ligands placed anew and hops of anions. Only forms in which every ligand is whole and bonded to the reacting atom, and no other metal atom has moved by over 1.6 Å, were counted. Those counts include a deeper search, from new starts and with more moves of anions, for the surface with 2 Cl on its Zr atom and 2 F fewer, the surface with 3 Cl on its Zr atom and 3 F fewer and the surface without its Zr atom and 4 F. The vacancy was also searched without the limit on moves, which gained 0.1 eV at most. Molecules' shapes and spins were searched with the learned potential OrbMol-v2. DFT relaxed the lowest one or few of each, and its own lowest is given. A lower form may exist.", "crystal": "The bulk crystal is ZrF₄ in the space group C2/c, relaxed in r²SCAN+rVV10, with a 3×3×4 mesh of k-points."}, "known_errors": ["This sort missed our check against the temperatures at which chlorosilanes and TiCl₄ begin to etch fluoride powders, which tests only an order. Over 17 cases, the energy of an atom's whole removal from one flat face in r²SCAN+rVV10 put 28 of 38 like pairs (74%) in the measured order, where the mark was 75% and chance gives 50%. Those cases rest on seven slabs, and no other ligand or sort of surface was tested.", "A search with twice the effort and another seed led DFT to a form of one of the changed surfaces over 0.1 eV lower in 11 of 46 repeated cases (by up to 1.33 eV). Those repeats were made without any deeper search. On halides, slabs with 1.5 to 2.1 times the atoms changed 12 cases' energies by 0.076 eV on average (2.1% of their mean size), and by at most 0.22. VASP, on the same structures and where it found the same total moments, changed 26 cases' energies by 0.035 eV on average (1.3% of their mean size), and by at most 0.18. A finer k-mesh changed 24 cases' energies by 0.007 eV on average (0.2% of their mean size), and by at most 0.08.", "With two or more ligands on the atom, one search alone can miss a far lower form. ", "Molecules and crystals passed our check of the changes between like cases, against measured or tabulated enthalpies, which include the vibrations that these energies lack. r²SCAN+rVV10's mean errors, with their shares of the enthalpies' mean size, were 0.17 eV (5%) for 19 sublimations of halides, 0.10 eV (9%) for 13 gaseous dimers and adducts, 0.31 eV (33%) for 9 gas reactions that each exchange two to four F for Cl (half of it from InF₃ alone) and 0.33 eV (35%) for 4 reactions that form gaseous acetylacetonates. In the first two groups its values mostly lie above the enthalpies. On r²SCAN+rVV10's structures the four shares were 4, 8, 50 and 52% in HSE06-D3(BJ); 11, 10, 39 and 46% in rev-vdW-DF2; 43, 42, 41 and 53% in RPBE; 4, 5, 35 and 24% in ωB97M-V.", "Energies are electronic ones, extrapolated to no smearing, with no zero-point, thermal or entropy terms and no spin–orbit coupling. They hold for this slab and coverage, and the slab's size wasn't varied for this case.", "These are differences between minima. No barrier was calculated, nor any decomposition of the ligands, and each gas is the one written molecule, though some would condense or form larger ones."], "values": [{"quantity": "energy to take up the last ligand from its acid", "definition": "[the surface with 2 Cl on its Zr atom and 2 F fewer] + HCl → [the surface with 3 Cl on its Zr atom and 3 F fewer] + HF", "eV": {"r²SCAN+rVV10": 0.49, "HSE06-D3(BJ)": 0.35, "rev-vdW-DF2": 0.47, "RPBE": 0.62, "ωB97M-V": 0.49}, "agreement": "The 4 methods with dispersion agree on the sign, and span 0.14 eV, or 29% of r²SCAN+rVV10's value. RPBE, without dispersion, has the same sign as r²SCAN+rVV10."}, {"quantity": "energy for the atom to leave with its ligands", "definition": "[the surface with 3 Cl on its Zr atom and 3 F fewer] → [the surface without its Zr atom and 4 F] + ZrFCl₃", "eV": {"r²SCAN+rVV10": 2.08, "HSE06-D3(BJ)": 1.94, "rev-vdW-DF2": 1.42, "RPBE": -0.46, "ωB97M-V": 2.1}, "agreement": "The 4 methods with dispersion agree on the sign, and span 0.68 eV, or 33% of r²SCAN+rVV10's value. RPBE, without dispersion, has the opposite sign to r²SCAN+rVV10."}, {"quantity": "energy for the atom to leave as its plain halide", "definition": "[the starting surface] → [the surface without its Zr atom and 4 F] + ZrF₄", "eV": {"r²SCAN+rVV10": 2.75, "HSE06-D3(BJ)": 2.41, "rev-vdW-DF2": 2.02, "RPBE": 0.52, "ωB97M-V": 2.74}, "agreement": "The 4 methods with dispersion agree on the sign, and span 0.73 eV, or 27% of r²SCAN+rVV10's value. RPBE, without dispersion, has the same sign as r²SCAN+rVV10."}, {"quantity": "energy of the whole removal from this site", "definition": "[the starting surface] + 3 HCl → [the surface without its Zr atom and 4 F] + ZrFCl₃ + 3 HF", "eV": {"r²SCAN+rVV10": 3.34, "HSE06-D3(BJ)": 2.85, "rev-vdW-DF2": 2.7, "RPBE": 1.25, "ωB97M-V": 3.4}, "agreement": "The 4 methods with dispersion agree on the sign, and span 0.70 eV, or 21% of r²SCAN+rVV10's value. RPBE, without dispersion, has the same sign as r²SCAN+rVV10."}, {"quantity": "energy of the whole removal from the bulk crystal", "definition": "[one Zr atom's share of the bulk crystal] + 3 HCl → ZrFCl₃ + 3 HF", "eV": {"r²SCAN+rVV10": 3.18, "HSE06-D3(BJ)": 2.72, "rev-vdW-DF2": 2.57, "RPBE": 1.1, "ωB97M-V": 3.28}, "agreement": "The 4 methods with dispersion agree on the sign, and span 0.71 eV, or 22% of r²SCAN+rVV10's value. RPBE, without dispersion, has the same sign as r²SCAN+rVV10."}, {"quantity": "energy to take up the last ligand from another reagent", "definition": "[the surface with 2 Cl on its Zr atom and 2 F fewer] + SiCl₄ → [the surface with 3 Cl on its Zr atom and 3 F fewer] + SiFCl₃", "eV": {"r²SCAN+rVV10": -0.06, "HSE06-D3(BJ)": -0.08, "rev-vdW-DF2": -0.01, "RPBE": 0.16, "ωB97M-V": -0.04}, "agreement": "The 4 methods with dispersion agree on the sign, and span 0.07 eV. RPBE, without dispersion, has the opposite sign to r²SCAN+rVV10."}, {"quantity": "energy of the whole removal from this site by that reagent", "definition": "[the starting surface] + 3 SiCl₄ → [the surface without its Zr atom and 4 F] + ZrFCl₃ + 3 SiFCl₃", "eV": {"r²SCAN+rVV10": 1.71, "HSE06-D3(BJ)": 1.54, "rev-vdW-DF2": 1.26, "RPBE": -0.14, "ωB97M-V": 1.84}, "agreement": "The 4 methods with dispersion agree on the sign, and span 0.58 eV, or 34% of r²SCAN+rVV10's value. RPBE, without dispersion, has the opposite sign to r²SCAN+rVV10."}], "notes": ["In the search for the surface with 3 Cl on its Zr atom and 3 F fewer, the learned potential met a form 0.15 eV below its own lowest, in which a ligand was no longer bonded to the reacting atom, and which DFT didn't calculate. That form was passed over, so the state may be metastable."], "states": {"about": "All of these are r²SCAN+rVV10's, unless a key names another method. An atom's number is its place in the cell, and a bonded neighbour is any atom within about 1.3 times the sum of the covalent radii. A slab's gap and edges are those of the whole thin slab at its k-points, surface states and underside included, so they aren't the material's own. Where a molecule has no bound empty level, its LUMO is a state of its box. The dipole is the whole cell's, and is positive where its positive end is on top. Numbers differ from state to state. Positions are those of the reacting atom, its ligands and their bonded neighbours, or of the atoms around a vacancy, with the vacuum along +z.", "each": [{"state": "the starting surface", "formula": "Zr₂₇F₁₀₈", "bonded_neighbours_Å": {"Zr17": "F112 1.88, F49 1.99, F70 2.06, F61 2.09, F73 2.10, F77 2.11"}, "bonds_that_tie_it_to_the_surface_Å": {"Zr17": [1.99, 2.06, 2.09, 2.1, 2.11]}, "bader_charges_e": {"Zr17": 2.89}, "gap_eV": {"r²SCAN+rVV10": 5.53, "HSE06-D3(BJ)": 7.02}, "band_edges_from_the_vacuum_eV": {"r²SCAN+rVV10": {"highest_filled": -10.1, "lowest_empty": -4.57}, "HSE06-D3(BJ)": {"highest_filled": -11.23, "lowest_empty": -4.21}}, "dipole_e_Å": 0.5, "positions_Å": "Zr17 1.14 2.70 14.74; F49 -0.49 1.56 14.67; F61 -0.09 4.36 14.44; F70 2.49 1.14 14.52; F73 2.74 4.02 14.41; F77 0.91 2.79 12.64; F112 1.22 2.90 16.60"}, {"state": "the surface with 2 Cl on its Zr atom and 2 F fewer", "formula": "Zr₂₇Cl₂F₁₀₆", "other_starts_relaxed_by_dft_lie_higher_by_eV": [0.09, 0.24, 0.25], "bonded_neighbours_Å": {"Zr17": "F110 2.06, F69 2.07, F60 2.08, F75 2.09, Cl134 2.33, Cl135 2.45"}, "bonds_that_tie_it_to_the_surface_Å": {"Zr17": [2.06, 2.07, 2.08, 2.09]}, "ligands'_bonds_to_metal_atoms_Å": ["Cl: Cl134–Zr17 2.33", "Cl: Cl135–Zr5 2.77, Cl135–Zr17 2.45"], "rise_from_its_starting_place_Å": 0.11, "bader_charges_e": {"Zr17": 2.73, "Cl134": -0.57, "Cl135": -0.62, "sum over the ligands": -1.19}, "gap_eV": {"r²SCAN+rVV10": 4.35, "HSE06-D3(BJ)": 5.38}, "dipole_e_Å": 0.49}, {"state": "the surface with 3 Cl on its Zr atom and 3 F fewer", "formula": "Zr₂₇Cl₃F₁₀₅", "other_starts_relaxed_by_dft_lie_higher_by_eV": [0.1, 0.17, 0.38], "bonded_neighbours_Å": {"Zr17": "F68 2.07, F109 2.08, F59 2.09, Cl135 2.33, Cl133 2.44, Cl134 2.52"}, "bonds_that_tie_it_to_the_surface_Å": {"Zr17": [2.07, 2.08, 2.09]}, "ligands'_bonds_to_metal_atoms_Å": ["Cl: Cl133–Zr5 2.81, Cl133–Zr17 2.44", "Cl: Cl134–Zr11 2.68, Cl134–Zr17 2.52", "Cl: Cl135–Zr17 2.33"], "rise_from_its_starting_place_Å": 0.22, "bader_charges_e": {"Zr17": 2.66, "Cl133": -0.62, "Cl134": -0.64, "Cl135": -0.56, "sum over the ligands": -1.82}, "gap_eV": {"r²SCAN+rVV10": 4.33, "HSE06-D3(BJ)": 5.35}, "band_edges_from_the_vacuum_eV": {"r²SCAN+rVV10": {"highest_filled": -8.98, "lowest_empty": -4.64}, "HSE06-D3(BJ)": {"highest_filled": -9.62, "lowest_empty": -4.28}}, "dipole_e_Å": 0.43, "positions_Å": "Zr5 -2.81 0.64 13.88; Zr11 -1.83 5.22 13.33; Zr17 1.40 2.69 14.96; F59 0.80 2.70 12.95; F68 2.58 1.05 14.53; F109 2.93 3.95 14.35; Cl133 -0.59 1.35 15.43; Cl134 0.03 4.78 15.22; Cl135 2.13 2.74 17.17"}, {"state": "HCl", "formula": "HCl", "bonded_neighbours_Å": {"H1": "Cl2 1.28"}, "bader_charges_e": {"H1": 0.29, "Cl2": -0.29}}, {"state": "HF", "formula": "HF", "bonded_neighbours_Å": {"H1": "F2 0.92"}, "bader_charges_e": {"H1": 0.72, "F2": -0.72}}, {"state": "the surface without its Zr atom and 4 F", "formula": "Zr₂₆F₁₀₄", "other_starts_relaxed_by_dft_lie_higher_by_eV": [0.15, 0.15, 0.18, 0.33], "bonded_neighbours_Å": {"F58": "Zr11 1.89", "F73": "Zr9 2.07, Zr12 2.27", "F67": "Zr14 1.88", "F107": "Zr10 1.88", "Zr11": "F58 1.89, F71 2.02, F105 2.02, F70 2.05, F44 2.08, F59 2.09", "Zr10": "F107 1.88, F55 2.07, F75 2.08, F56 2.09, F57 2.11, F52 2.13, F110 2.28", "Zr5": "F113 1.87, F95 1.99, F102 2.05, F40 2.07, F38 2.07, F94 2.14", "Zr12": "8 F at 2.07 to 2.27"}, "gap_eV": {"r²SCAN+rVV10": 5.57, "HSE06-D3(BJ)": 7.06}, "dipole_e_Å": 0.59, "positions_Å": "Zr5 -2.68 0.66 13.76; Zr10 4.08 5.87 13.94; Zr11 -1.80 5.21 13.11; Zr12 3.36 3.15 10.77; F58 -1.34 3.99 14.48; F67 3.82 1.12 14.95; F73 1.38 3.25 11.87; F107 3.25 5.22 15.50"}, {"state": "ZrFCl₃", "formula": "ZrCl₃F", "bonded_neighbours_Å": {"Zr1": "F2 1.88, Cl5 2.33, Cl3 2.33, Cl4 2.33"}, "bader_charges_e": {"Zr1": 2.46, "F2": -0.66, "Cl3": -0.6, "Cl4": -0.6, "Cl5": -0.6}, "homo_lumo_gap_eV": {"r²SCAN+rVV10": 5.49, "HSE06-D3(BJ)": 6.4}, "positions_Å": "Zr1 7.87 7.92 8.00; F2 7.62 6.32 8.95; Cl3 7.92 9.69 9.50; Cl4 6.10 8.19 6.51; Cl5 9.88 7.79 6.83"}, {"state": "ZrF₄", "formula": "ZrF₄", "bonded_neighbours_Å": {"Zr1": "F5 1.90, F3 1.90, F2 1.90, F4 1.90"}, "bader_charges_e": {"Zr1": 2.75, "F5": -0.69}}, {"state": "SiCl₄", "formula": "SiCl₄", "bonded_neighbours_Å": {"Si1": "Cl3 2.02, Cl2 2.02, Cl5 2.02, Cl4 2.02"}, "bader_charges_e": {"Si1": 3.03, "Cl5": -0.76}}, {"state": "SiFCl₃", "formula": "SiCl₃F", "bonded_neighbours_Å": {"Si1": "F2 1.57, Cl3 2.01, Cl4 2.01, Cl5 2.01"}, "bader_charges_e": {"Si1": 3.14, "F2": -0.86, "Cl5": -0.76}}]}, "run_times": ["r²SCAN+rVV10 relaxation in our DFT code, with the learned potential PET-MAD choosing the steps, 19 runs (130 to 135 atoms): 48 to 183 s each on 16 vCPUs (AMD EPYC, Intel Xeon).", "r²SCAN+rVV10 single point in our DFT code, with a search for lower electronic states, 19 runs (130 to 135 atoms): 89 to 248 s each on 16 vCPUs (AMD EPYC, Intel Xeon).", "search for low forms with the learned potential PET-MAD and D3(BJ), 9 runs (130 to 135 atoms): 1,232 to 4,159 s each on 16 vCPUs (AMD EPYC, Intel Xeon).", "search for low forms with the learned potential PET-MAD and D3(BJ) (135 atoms): 2,997 s on 32 vCPUs (AMD EPYC).", "rev-vdW-DF2 single point in our DFT code, with a search for lower electronic states, 5 runs (130 to 135 atoms): 48 to 224 s each on 16 vCPUs (AMD EPYC, Intel Xeon).", "RPBE single point in our DFT code, with a search for lower electronic states, 5 runs (130 to 135 atoms): 39 to 252 s each on 16 vCPUs (AMD EPYC, Intel Xeon).", "HSE06-D3(BJ) single point in our DFT code, with a search for lower electronic states, 3 runs (130 to 135 atoms): 20 to 23 s each on one H200.", "ωB97M-V single point in our DFT code, with a search for lower electronic states (135 atoms): 58 s on one H100.", "HSE06-D3(BJ) single point in our DFT code, with a search for lower electronic states, 2 runs (135 atoms): 1,178 to 1,202 s each on 16 vCPUs (AMD EPYC 9755, Intel Xeon).", "ωB97M-V single point in our DFT code, with a search for lower electronic states, 2 runs (135 atoms): 2,422 to 5,735 s each on 16 vCPUs (AMD EPYC, AMD EPYC 9755).", "search for a molecule's low forms with the learned potential OrbMol-v2, 6 runs (2 to 5 atoms): 9 to 22 s each on 8 vCPUs (AMD EPYC, Intel Xeon).", "r²SCAN+rVV10 relaxation of a molecule in our DFT code, with the learned potential OrbMol-v2 choosing the steps, 6 runs (2 to 5 atoms): 12 to 17 s each on 16 vCPUs (AMD EPYC).", "r²SCAN+rVV10 single point of a molecule in our DFT code, with a search for lower electronic states, 6 runs (2 to 5 atoms): 31 to 44 s each on 8 vCPUs (AMD EPYC).", "rev-vdW-DF2 single point of a molecule in our DFT code, with a search for lower electronic states, 6 runs (2 to 5 atoms): 18 to 26 s each on 8 vCPUs (AMD EPYC).", "RPBE single point of a molecule in our DFT code, with a search for lower electronic states, 6 runs (2 to 5 atoms): 9 to 13 s each on 8 vCPUs (AMD EPYC).", "HSE06-D3(BJ) single point of a molecule in our DFT code, with a search for lower electronic states, 4 runs (2 to 5 atoms): 17 to 28 s each on 8 vCPUs (AMD EPYC).", "ωB97M-V single point of a molecule in our DFT code, with a search for lower electronic states, 4 runs (2 to 5 atoms): 60 to 99 s each on 8 vCPUs (AMD EPYC).", "ωB97M-V single point in our DFT code, with a search for lower electronic states, 2 runs (130 atoms): 57 to 63 s each on one H200.", "HSE06-D3(BJ) single point of a molecule in our DFT code, with a search for lower electronic states (5 atoms): 10 s on one H100.", "ωB97M-V single point of a molecule in our DFT code, with a search for lower electronic states (5 atoms): 19 s on one H100.", "HSE06-D3(BJ) single point of a molecule in our DFT code, with a search for lower electronic states (5 atoms): 12 s on one H200.", "ωB97M-V single point of a molecule in our DFT code, with a search for lower electronic states (5 atoms): 14 s on one H200.", "r²SCAN+rVV10 single point of the bulk crystal in our DFT code, with a search for lower electronic states (30 atoms): 18 s on 16 vCPUs (AMD EPYC).", "rev-vdW-DF2 single point of the bulk crystal in our DFT code, with a search for lower electronic states (30 atoms): 11 s on 16 vCPUs (AMD EPYC).", "RPBE single point of the bulk crystal in our DFT code, with a search for lower electronic states (30 atoms): 10 s on 16 vCPUs (AMD EPYC).", "HSE06-D3(BJ) single point of the bulk crystal in our DFT code, with a search for lower electronic states (30 atoms): 23 s on one H200.", "ωB97M-V single point of the bulk crystal in our DFT code, with a search for lower electronic states (30 atoms): 36 s on one H200."]}